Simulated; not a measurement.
{"material": "rutile TiO₂ with 1 N for O and 1 F for O in 16 formula units, in the lowest arrangement found, stress-free", "wanted": "its permittivity, soft modes and gap, as a capacitor's dielectric", "series": ["rutile TiO₂ with n times 1 N for O and 1 F for O, in the lowest arrangement found, stress-free: the share changes", "rutile TiO₂ with 1 N for O in 16 formula units, made neutral, in the lowest arrangement found, stress-free: what makes it neutral changes"], "method": "Plane-wave PAW DFT in VASP 6.6.1 (a patched build, r10), at 0 K and without spin, in a neutral periodic cell, Ti₁₆O₃₀NF. It has a cutoff of 600 eV, mostly the GW potentials, a correction for Pulay stress, and 8 k-points, moved a quarter of a step off Γ. The learned potential PET-MAD relaxed all 13 distinct arrangements of the added and missing atoms. It then searched for distortions from 215 shaken starts, and PBEsol relaxed its lowest 6 minima and went on from the lowest. The arrangements had two searches, of which the second and longer favoured symmetric ones, and replaced the first only if PBEsol put it 3 meV per formula unit lower. Each functional relaxed the atoms and the lattice itself, and went on downhill wherever a vibration at Γ was unstable, alone or with a strain, whose stiffness was taken from the learned potential. So only distortions with this cell's period were tried. Force constants are by central differences: along all 141 directions in PBEsol, and along the soft and polar ones (23 in r²SCAN+rVV10 and 21 in the LDA) in the others, with PBEsol's between the rest. Optical permittivities and Born charges are by perturbation theory, which VASP doesn't have for meta-GGAs. So each permittivity that is labelled r²SCAN+rVV10 has that functional's structure and forces, but PBEsol's optical part and Born charges on that structure. For fields of 1 MV/cm, the atoms are relaxed at fixed strain under the field's forces on their zero-field Born charges, with the symmetry that the field leaves. Gaps are on a finer mesh through Γ. A hybrid's is for the r²SCAN+rVV10 structure, as PBEsol's gap there plus the hybrid's change from it on a coarse mesh. The dielectric-dependent hybrid is PBE0 with its share of exact exchange set to 1 over PBEsol's mean optical permittivity there.", "definitions": "Permittivities are relative and at fixed strain, for one domain with classical ions at 0 K, and have no part from moving walls, hopping defects or carriers. a, b and c are the conventional axes of the ideal rutile structure, as this cell deforms them. Where it shears them, values along a, b and c are along the three perpendicular directions that lie nearest to them. A mean is a third of the trace. A numerical range is for every force constant being 0.1 eV/Å² stiffer or softer, and a permittivity is given as over a value where a direction that carries a dipole is too flat to resolve. The permittivity between two fields is the change in electric displacement over the change in field, each applied to the relaxed cell. An axis's soft mode is the lowest transverse vibration that gives at least a tenth of the ions' permittivity along it, or else the one that gives most. Where several give about a tenth, a slight change in the forces can change which that is. A negative frequency is an imaginary one. A polar distortion is one that allows a polarisation which the ions on their ideal sites wouldn't, and may be only a dopant's off-centring. Shifts are from the nearest ideal sites, less the anions' mean shift. Their polarisation has no part from the electrons, and includes that of the atoms that move around a dopant or vacancy, which isn't ferroelectricity. Space groups hold within 0.012 Å, and coordinations are Hoppe's effective ones. A cell's framework is the bonds of the cations on Ti's sites, up to 1.3 times each one's mean length. The cell counts as its phase while it keeps most of the ideal framework's bonds, gains few others, and keeps roughly its shape, so it may be tilted, distorted, or rebuilt around a dopant.", "known_errors": ["Against measurements, where the first method is judged by marks that were set beforehand. In these checks alone, a cell with any polar distortion counts as having a 1/ε of 0, since none of the measured crystals is ferroelectric.", "1/ε of rutile, anatase, SnO₂ and GeO₂ at room temperature, in r²SCAN+rVV10, PBEsol and the LDA: 7 values are off by a mean 27%, 31% and 21%, or with signs −23%, −31% and −19% (mark 20%). That misses.", "1/ε of rutile, titanates and BaZrO₃ under 50 K, in r²SCAN+rVV10, PBEsol and the LDA: 6 values are off by a mean 32%, 49% and 31%, or with signs −27%, −49% and −2.7% (mark 20%). That misses.", "1/ε between undoped oxides or their axes, in r²SCAN+rVV10, PBEsol and the LDA: 20 changes are off by 23%, 24% and 26% of their mean size (mark 50%); the sign is right in 20, 20 and 20 of 20 (mark 80%). That passes. Scored again afterwards, with each polar cell's own permittivity: 20 changes are off by 24%, 26% and 26% of their mean size; the sign is right in 20, 19 and 20 of 20.", "1/ε with doping or alloying, in rutile, perovskites and MgO, where Al in rutile has only a sign, in r²SCAN+rVV10, PBEsol and the LDA: 7 changes are off by 132%, 122% and 136% of their mean size (mark 50%); the sign is right in 8, 5 and 7 of 10 (mark 80%). That misses. Scored again afterwards, with each polar cell's own permittivity: 7 changes are off by 62%, 72% and 63% of their mean size; the sign is right in 8, 6 and 7 of 10.", "SrTiO₃'s permittivity between ±1 MV/cm at room temperature, from a fit that is probably extrapolated, and which of two directions in rutile a field lowers more, in r²SCAN+rVV10, PBEsol and the LDA: 1 value is off by 39%, 54% and 17%, or with signs 39%, 54% and 17% (mark 30%); the sign is right in 1, 1 and 1 of 1 (mark 100%). That misses.", "Undoped oxides' soft modes at room temperature, in r²SCAN+rVV10, PBEsol and the LDA: 11 values are off by a mean 17%, 27% and 15%, or with signs −14%, −27% and −9% (mark 15%). That misses.", "Undoped oxides' lattice constants at room temperature, in r²SCAN+rVV10, PBEsol and the LDA: 12 values are off by a mean 0.2%, 0.3% and 1.2%, or with signs −0.2%, −0.3% and −1.2% (mark 0.5%). That passes.", "Undoped oxides' optical permittivity, which for the first method is PBEsol's on its structure, in r²SCAN+rVV10, PBEsol and the LDA: 7 values are off by a mean 15%, 16% and 15%, or with signs 15%, 16% and 15% (mark 10%). That misses.", "Undoped oxides' gaps, mostly optical ones, in HSE06, the dielectric-dependent hybrid, r²SCAN+rVV10, PBEsol and the LDA: 18 values are off by a mean 8%, 6%, 29%, 42% and 40%, or with signs −2.6%, 3.0%, −29%, −42% and −40% (mark 10%); 11 changes are off by 38%, 20%, 38%, 48% and 43% of their mean size (mark 50%); the sign is right in 10, 11, 10, 9 and 10 of 11 (mark 80%). That passes.", "Undoped rutile TiO₂ is much too soft here. Its permittivity in r²SCAN+rVV10 is about 270 along a and 440 along c, against a measured 90 and 167 at room temperature, and 115 and 251 at 4 K (Samara and Peercy). So it probably turns polar too readily with strain or dopants. In PBEsol even the stress-free crystal distorts, by its vibration at (½, ½, ¼), which the real one doesn't.", "A ferroelectric cell's permittivity is that of one frozen domain. So a dopant or strain that makes it more polar can lower it here, and yet raise it at room temperature, by bringing the Curie point nearer. No such permittivity has a check against measurements.", "A finer k-mesh moved a soft mode's force constant by up to 0.1 eV/Å² in rutile, anatase and SrTiO₃, which is about 3% of a permittivity of 100, and 30% of one of 1,000. Equivalent axes can differ by as much. Four cases were repeated whole on finer meshes, which moved their gaps by under 1%.", "In the first 63 repeats in Quantum ESPRESSO, with other potentials, PBEsol's 1/ε differed by a median 3%. Soft crystals differed more: KTaO₃'s permittivity was about 330 here and 2,500 there, and BaO's 109 and 75.", "A doped cell is one arrangement, and not an average over them. So the arrangement, and the cell's shape, can decide the sign of a change, and of a trend with the share.", "The learned potential slightly favours polar forms. Of the first 135 cells that were searched again from another seed, two ended lower, by 1 and 4 meV per formula unit. "], "doubts": ["Some of these results are doubtful; see the notes after them."], "principal_static_permittivities": {"PBEsol": [145, 206, 920], "LDA": [136, 271, 291]}, "its_share_of_the_ions'_permittivity": {"PBEsol": [0.14, 0.14, 0.73], "LDA": [0.45, 0.45, 0.37]}, "the_cell's_lowest_and_highest_optical_vibration_per_cm": {"PBEsol": [37, 880]}, "gap_eV": {"PBEsol": 1.82, "LDA": 1.74, "HSE06": 3.16, "dielectric-dependent hybrid": 2.87}, "dielectric-dependent_hybrid's_share_of_exact_exchange": 0.13, "space_group": {"r²SCAN+rVV10": "Fmm2, whose arrangement is itself polar", "PBEsol": "Fmm2, whose arrangement is itself polar", "LDA": "Fmm2, whose arrangement is itself polar"}, "a_b_c_A": {"PBEsol": [4.603, 4.603, 2.947], "LDA": [4.56, 4.56, 2.926]}, "angles_deg": {"PBEsol": [90.0, 90.0, 90.6], "LDA": [90.0, 90.0, 90.4]}, "volume_per_formula_unit_A3": {"PBEsol": 31.22, "LDA": 30.42}, "polarisation_of_the_ions'_shifts_by_formal_charges_uC_per_cm2": {"PBEsol": 9.5, "LDA": 3.7}, "changes": {"from": "rutile TiO₂, stress-free", "the gap, in eV": {"PBEsol": -0.05, "LDA": -0.1, "HSE06": -0.24, "dielectric-dependent hybrid": -0.13, "methods_agree_on_the_sign": "yes"}}, "notes_on_the_results": {"doubts": ["In PBEsol a vibration that carries a dipole is so soft that the static permittivity along c (the most polarisable axis in PBEsol) is uncertain by more than 20%.", "The functionals differ more than twofold on the static permittivity along c (the most polarisable axis in PBEsol).", "The functionals differ more than twofold on the polarisation of its ions' shifts, so their static permittivities are for different states.", "In r²SCAN+rVV10, PBEsol and the LDA the cell is polar, so its permittivity may be a frozen ferroelectric's, and far from that at room temperature."]}, "run_times": ["a search with the learned potential PET-MAD, 3 runs (48 atoms): 149 to 251 s each on 16 vCPUs (AMD EPYC, Intel Xeon).", "a search with the learned potential PET-MAD, 3 runs (48 atoms): 189 to 371 s each on 32 vCPUs (AMD EPYC).", "PBEsol relaxation in VASP, 16 runs (48 atoms): 128 to 1,673 s each on 32 vCPUs (AMD EPYC, Intel Xeon).", "PBEsol forces on displaced atoms in VASP, 11 runs (48 atoms): 1,187 to 2,585 s each on 32 vCPUs (AMD EPYC, Intel Xeon).", "r²SCAN+rVV10 relaxation in VASP, 8 runs (48 atoms): 529 to 2,592 s each on 32 vCPUs (AMD EPYC).", "PBEsol permittivity and Born charges by perturbation theory in VASP, 3 runs (48 atoms): 1,615 to 4,044 s each on 32 vCPUs (AMD EPYC, Intel Xeon).", "r²SCAN+rVV10 forces on displaced atoms in VASP, 11 runs (48 atoms): 887 to 1,745 s each on 32 vCPUs (AMD EPYC, Intel Xeon).", "r²SCAN+rVV10 relaxation under constant forces in VASP, 3 runs (48 atoms): 2,188 to 2,891 s each on 32 vCPUs (AMD EPYC).", "r²SCAN+rVV10 levels on a fine mesh in VASP (48 atoms): 2,423 s on 32 vCPUs (Intel Xeon).", "PBEsol relaxation under constant forces in VASP, 2 runs (48 atoms): 572 to 1,337 s each on 32 vCPUs (AMD EPYC).", "PBEsol levels on a fine mesh in VASP, 4 runs (48 atoms): 565 to 817 s each on 32 vCPUs (AMD EPYC, Intel Xeon).", "LDA relaxation in VASP, 3 runs (48 atoms): 237 to 873 s each on 32 vCPUs (AMD EPYC, Intel Xeon).", "LDA forces on displaced atoms in VASP, 5 runs (48 atoms): 236 to 1,453 s each on 32 vCPUs (AMD EPYC, Intel Xeon).", "LDA permittivity and Born charges by perturbation theory in VASP (48 atoms): 3,702 s on 32 vCPUs (AMD EPYC).", "LDA relaxation under constant forces in VASP, 2 runs (48 atoms): 496 to 1,308 s each on 32 vCPUs (AMD EPYC).", "LDA levels on a fine mesh in VASP (48 atoms): 703 s on 32 vCPUs (Intel Xeon).", "HSE06 single point in VASP, 3 runs (48 atoms): 1,360 to 2,597 s each on 32 vCPUs (AMD EPYC).", "dielectric-dependent hybrid single point in VASP (48 atoms): 1,445 s on 32 vCPUs (AMD EPYC)."]}